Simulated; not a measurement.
{"formula": "ZnSnO3", "space_group": "R-3", "property": "self-trapping of a carrier as a small polaron", "of": {"carrier": "electron"}, "method": {"name": "r²SCAN supercell at one k-point, searched from several distortions in PBEsol, with the carrier's self-interaction avoided by taking its energy from an orbital of the distorted, neutral cell and its forces from a run with a twentieth of it", "program": "VASP 6.6.1, with our DFT code for the permittivities", "known_error": "In 34 cases in oxides and halides, of which only three were free holes, it agreed with measurement on whether a carrier traps itself."}, "notes": ["A starting distortion around a single atom was calculated for Sn and Zn, and for no other element.", "The values leave out spin–orbit coupling.", "The remaining notes are on the crystal's structure and ground state.", "A real form can lie above another if it is made at high pressure or temperature. DFT can also misrank two forms, as r²SCAN puts rutile above anatase, and hcp Co above bcc.", "The gap of an oxide of Zn, Cd, In or tetravalent Sn in r²SCAN is often half the real one."], "caution": "The crystal's structure or ground state is in some doubt; see the notes after the results.", "values": {"trapping_energy_eV": 0.0}, "structure": {"cell": {"a": 5.3, "c": 14.058}, "sites": [["Zn", "6c", 0, 0, 0.1351], ["Sn", "6c", 0, 0, 0.3503], ["O", "18f", 0.0074, 0.3061, 0.2519]], "relaxed_in": "r²SCAN", "starting_structure": "a calculated one from the Materials Project"}, "ground_state": {"method": "r²SCAN", "program": "our DFT code", "energy_above_hull_meV_per_atom": 55, "magnetic_order": "none"}, "notes_on_the_results": {"notes": ["The supercell has 80 atoms, and its images lie 10.6 Å apart. In that cell, at one mean-value k-point, away from Γ, VASP relaxed three starting distortions with PBEsol, in which none bound the electron, and then the likeliest of them with r²SCAN. In r²SCAN, at that k-point, the undistorted cell's lowest empty orbital is 52% on O, 30% on Sn and 17% on Zn, counting only what lies within spheres about the atoms, which would miss much of it if it is s-like.", "No self-trapped electron was found. From the likeliest starting structure it spread too far to count as localised in both functionals, even when the forces that it exerts on the atoms were artificially increased. So the trapping energy is given as 0. A large polaron, wider than the cell, isn't ruled out.", "The remaining notes are on the crystal's structure and ground state.", "Another structure of this formula, one from the Materials Project in space group R3c, lies 23 meV per atom below the crystal."]}, "run_times": {"this_property": ["Our DFT code, r²SCAN single point (10 atoms, 98 k-points): 5 s on 4 vCPUs (AMD EPYC).", "Our DFT code, r²SCAN DFPT Γ-point phonons, permittivity and Born charges with their ground state (10 atoms, 5×5×5 k-mesh, further k-points of its own for the field's response): 19 s on 16 vCPUs (AMD EPYC)."]}}